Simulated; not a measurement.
{"step": "SiHCl3* → SiCl3* + H*", "covered_by": "Nb*, 26 in the cell, or 16.9 a nm²", "face": "NbSi₂(10-12)", "about": "Part of a network of reactions for the thermal atomic layer deposition of NbSi2 on itself. The slab was cut from the crystal at rev-vdW-DF2's lattice (a = 4.810, c = 6.607 Å), and is 7.6 Å thick, with its lowest 52% of atoms held and Si outermost. In rev-vdW-DF2 it had the lowest surface energy, by only 1 to 3%, of 24 endings of 6 low-index faces that aren't polar, each in its smallest cell, at chemical potentials midway between those of the film's equilibria with its two neighbouring solids. In rev-vdW-DF2's tests of this slab with Cl, CO and an adatom, a finer k-mesh than the energies' moved an energy of adsorption by up to 0.006 eV (0.5%), a wider cell (where the site was the same) by 0.01 eV (1.0%), and more held layers by 0.03 eV (2.5%), where the percentages are of those energies' mean size.", "method": "Plane-wave PAW DFT in our DFT code. rev-vdW-DF2 made the structures and vibrations, from starts that learned potentials proposed, and r²SCAN+rVV10, optB88-vdW and RPBE are single points on those structures. optB88-vdW is close kin to rev-vdW-DF2, so their agreement shows little. RPBE has no dispersion, so it binds large fragments too weakly, to the slab and to each other. A star marks what is adsorbed. Energies are electronic, with no zero-point energy unless they say so. PET-MAD ran with D3 dispersion. The slab is Nb27Si60, with its lowest 45 atoms held, in a cell of 1.53 nm² by 27.5 Å, with a dipole correction. Its k-mesh is 2×2 shifted for structures and 3×3 shifted for energies, which are extrapolated from a Gaussian smearing of 0.2 eV. Each energy had a search for lower electronic states. rev-vdW-DF2's also tested for a magnet, and the other methods have spin only where it found one. In a bond or a structure the slab's atoms are marked (s) and the layer's (l), and z is from the slab's highest atom under the layer alone. Atoms count as bonded within 1.22 times the sum of their covalent radii plus 0.1 Å, and hollows of different stacking aren't told apart. Wavenumbers are with the slab held still, so by the reduced mass the stretch of a bond to one of its atoms is too low, by up to about half where that atom is much the lighter. The layer is held still too, so the stretch of a heavy atom's bond to one of its light atoms can be several times too low. The layer serves as the surface. Its atoms stay near their places in the lowest arrangement found in which all touch the slab, and none of the slab's moves by over about 1.8 Å. Each energy is taken against that layer alone. Whatever the equation names is added to the whole layer. Whether such a layer would form, or last at a process's temperature, isn't tested here. Each reactant and product is at its lowest found, in a cell of its own with the whole layer. But SiHCl3* was sought by landing the free molecule, so a lower form may lie behind a barrier. A path may pass through such a form, and the values still count from the given one.", "the_layer_alone_in_rev-vdW-DF2": {"copies_by_their_bonds": {"Nb to 1 Si": 9, "Nb to 1 Nb and 2 Si": 4, "Nb to 2 Nb and 5 Si": 3, "Nb to 1 Nb and 3 Si": 3, "Nb to 3 Nb and 4 Si": 3, "Nb to 2 Nb and 3 Si": 2, "Nb to 1 Nb and 1 Si": 1, "Nb to 2 Nb and 4 Si": 1}, "contacts_of_bonding_length_between_copies": {"Nb–Nb": 82}, "it_rebuilds_the_face": "It moves atoms of the slab by up to about 1.8 Å."}, "search": "The learned potential PET-MAD began 18 scans and 40 guesses with the bonds half made, and refined the lowest. DFT tried 2 of its lowest paths, and a lower one may exist. Moves between sites are taken to be faster than the step.", "known_errors": ["Against 15 barriers of small molecules on Ru, Rh, Ir and NiAl, derived from measurements (three are those of functionals that match molecular beams, one of them RPBE), the mean absolute error was 0.41 eV (46% of the mean size) in rev-vdW-DF2, 0.50 (55%) in r²SCAN+rVV10, 0.35 (39%) in optB88-vdW and 0.16 (18%) in RPBE. On average rev-vdW-DF2 put the 7 from the gas 0.56 eV (77%) too low, the 5 splittings on the surface 0.29 eV (31%) too low and the 3 recombinations 0.28 eV (22%) too high. In rev-vdW-DF2, 29 differences between them of over 0.2 eV (0.87 on average) were 58% off, and 86% had the right sign. So rev-vdW-DF2 missed our pass mark (0.2 eV and 25%, with differences under 50% off and 85% right in sign). RPBE met it. Trends between faces are barely tested. No measured case had a halogen, a precursor or a large ligand, or was on Mo or a silicide.", "That check is of clean faces. Among spectators only two values were checked, water's binding among O on Ru and CO's barrier to burning among O on Rh (with 0.44 of a layer, against the measured 0.5), and the mean absolute error was 0.18 eV (20% of the mean size) in rev-vdW-DF2, 0.33 (37%) in r²SCAN+rVV10, 0.18 (21%) in optB88-vdW and 0.27 (30%) in RPBE. These are too few for a pass.", "A lower arrangement may exist. A fragment that is no step's reactant has seldom had such a start.", "Of 161 random states and tops on covered faces, a search twice as long from another seed found one lower by over 0.1 eV for 29 (18%), by 1.12 eV at most, and only a higher one for 25. It found one for 1 of the 2 that had none.", "In 14 random cases with no spin in the narrower cells, VASP's r²SCAN+rVV10 gave the saddles' heights over their two ends within 0.008 eV of this program's on average (1.0% of their mean size), and 0.04 eV at worst."], "outcome": "On the lowest proposed path DFT couldn't converge this step's saddle, so the barrier is only an estimate, which may be too high or too low. The top is no stationary point: DFT relaxed it with its reacting coordinates held where PET-MAD's path was highest, and with springs on any other bond within the adsorbate that was about to part. ", "in_rev-vdW-DF2": {"apart": {"SiHCl3*": "Cl to 1 Nb (×2)", "H*": "H to 3 Nb"}, "at_the_top": {"bonds_to_the_slab_Å": {"Cl1–Nb(l)": [2.63], "Cl5–Nb(l)": [2.56]}, "own_bonds_Å": {"Cl1–Si2": 2.13, "Si2–H3": 1.48, "Si2–Cl4": 2.07, "Si2–Cl5": 2.14}, "bader_charge_e": -0.34, "bader_charges_e": {"Cl1": -0.78, "Si2": 2.56, "H3": -0.63, "Cl4": -0.72, "Cl5": -0.77}, "work_function_eV": {"the_layer_alone": 4.13, "with_it": 3.94}, "wavenumbers_cm-1": "15i 43 51 66 95 105 163 170 198 318 435 442 509 615 2126", "structure_Å": "Cl1 0.00 0.00 4.24; Si2 -1.57 1.44 4.29; H3 -1.29 2.51 3.32; Cl4 -1.90 1.98 6.26; Cl5 -3.33 0.39 3.65; Nb(l) 0.50 -0.26 1.67; Nb(l) -3.09 0.38 1.10"}}, "notes": ["SiHCl3* is taken as it lands from the gas, with no full bond from its Si to the slab. A form with one may be much lower, and may be the one in which it lands on another face.", "On the clean face, the saddle's mode hardly changes the reacting Si–H distance, so it's mainly another motion, such as a turn, a slide or an approach to the slab.", "Where a top lies below the reactants or the products, the barrier is only the rise to the higher of those."], "doubts": ["Some of these results are doubtful; see the notes after them."], "notes_on_the_results": {"doubts": ["SiHCl3* moves distant atoms of the slab or the layer by up to 1.43 Å, so its energy may include a change of the face itself.", "In rev-vdW-DF2 2 of 5 starts of SiHCl3* didn't stay as they were. The lowest of those became 3 Cl* + H* + Si*, 7.47 eV below the given state, which may be short-lived.", "On PET-MAD 73 of 112 starts of SiHCl3* broke up, so it may split as it lands. Its state is only the lowest that stayed whole.", "H* moves an atom of the slab or the layer by 1.6 Å, so it doesn't simply lie on the face as that was cut.", "In rev-vdW-DF2 2 of 5 starts of H* didn't stay as they were. The lowest of those moved an atom of the surface by 1.6 Å, 0.04 eV above the given state.", "The top moves distant atoms of the slab or the layer by up to 0.83 Å, so its energy may include a change of the face itself.", "The top is taken against the reactant's rearranged layer too.", "The layer itself may not last. In rev-vdW-DF2 a structure of it in which one of the slab's atoms left its site lay 1.15 eV lower, and was set aside."]}, "run_times": ["a search for a fragment's layers with the learned potential PET-MAD (117 atoms): 2,998 s on 16 vCPUs (AMD EPYC).", "anneals by molecular dynamics, and relaxations with a learned potential, and not DFT (113 atoms): 100 s on one shared H100.", "relaxations with a learned potential, and not DFT (113 atoms): 2 s on one shared H100.", "rev-vdW-DF2 relaxation of a slab in our DFT code, 5 runs (113 atoms): 142 to 386 s each on 16 vCPUs (AMD EPYC, Intel Xeon).", "rev-vdW-DF2 single point on a slab in our DFT code, with a search for lower electronic states, 6 runs (113 to 118 atoms): 42 to 1,297 s each on 16 vCPUs (AMD EPYC, Intel Xeon).", "a search for a fragment's poses with the learned potential PET-MAD (118 atoms): 1,335 s on 16 vCPUs (AMD EPYC).", "a search for a step's saddles with the learned potential PET-MAD, 2 runs (118 atoms): 2,589 to 3,195 s each on 16 vCPUs (AMD EPYC, Intel Xeon).", "rev-vdW-DF2 search for a saddle and its ends in our DFT code, with the learned potential PET-MAD choosing the steps (118 atoms): 4,709 s on 16 vCPUs (Intel Xeon).", "r²SCAN+rVV10 single point on a slab in our DFT code, with a search for lower electronic states, 3 runs (113 to 118 atoms): 231 to 364 s each on 16 vCPUs (AMD EPYC, Intel Xeon).", "optB88-vdW single point on a slab in our DFT code, with a search for lower electronic states, 3 runs (113 to 118 atoms): 104 to 210 s each on 16 vCPUs (AMD EPYC, Intel Xeon).", "RPBE single point on a slab in our DFT code, with a search for lower electronic states, 3 runs (113 to 118 atoms): 75 to 244 s each on 16 vCPUs (AMD EPYC, Intel Xeon).", "rev-vdW-DF2 force constants of an adsorbate by finite differences in our DFT code (118 atoms): 939 s on 16 vCPUs (Intel Xeon)."]}